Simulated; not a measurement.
{"formula": "KBr", "space_group": "Fm-3m", "property": "relaxed structure and ground state", "method": {"name": "r²SCAN+rVV10", "program": "dft", "in_general": "The crystal is relaxed with density functional theory in a plane-wave PAW code, using r²SCAN+rVV10, with spin. That is r²SCAN, a meta-GGA functional, with the nonlocal rVV10 term for dispersion forces. DFT starts from a learned potential's guess (PET-MAD or PET-OMat) where that lies near the starting structure, and from the starting structure too where the guess goes far. A few collinear magnetic orders are tried wherever a moment survives, and the relaxation keeps the starting symmetry unless such an order lowers it. All this is at 0 K, for perfectly ordered crystals, without zero-point energy, spin–orbit coupling or a Hubbard U."}, "values": {"volume_Å3_per_atom": 34.97, "density_g_per_cm3": 2.83, "formation_energy_eV_per_atom": -1.98, "cohesive_energy_eV_per_atom": 3.18, "band_gap_eV": 5.05, "least_direct_gap_eV": 5.05, "magnetic_order": "none"}, "structure": {"cell": {"a": 6.54}, "sites": [["K", "4a", 0, 0, 0], ["Br", "4b", 0.5, 0.5, 0.5]], "relaxed_in": "r²SCAN+rVV10", "starting_structure": "a measured one from the Crystallography Open Database", "before_relaxation": {"space_group": "Fm-3m", "cell": {"a": 6.585}, "sites": [["K", "4a", 0, 0, 0], ["Br", "4b", 0.5, 0.5, 0.5]]}}, "measured": ["Measured at an unlisted temperature: a = 6.600 Å (Wyckoff, Crystal Structures, volume 1, 1963; COD 9008650). The relaxed volume is 2.7% smaller.", "The calculation began from the structure of COD 9009734 (the Crystallography Open Database).", "That cell is probably in kX units, and so 0.2% too short, which makes its volume 0.6% too small."], "notes_on_the_results": {"notes": ["Relaxed KBr: space group Fm-3m, 2 atoms in the primitive cell, 34.97 Å³ per atom, 2.83 g/cm³", "Neighbours: K has 6 Br at 3.27 Å [KBr₆ octahedron]. Br has 6 K at 3.27 Å.", "Formation energy: −1.980 eV per atom, from bcc K (space group Im-3m) and solid Br₂ (space group Cmce).", "Magnetism: no moments survive from a start with parallel spins.", "Band gap (r²SCAN+rVV10): 5.05 eV, direct, at Γ."]}, "run_times": {"this_calculation": ["r²SCAN+rVV10 single point, 2 runs (2 atoms): 2 s (8×8×8 k-mesh) and 4 s (5×5×5 k-mesh, spin-polarised) on 4 vCPUs (Intel Xeon).", "r²SCAN+rVV10 relaxation (2 atoms, 5×5×5 k-mesh, 5 steps): 7 s on 4 vCPUs (Intel Xeon).", "r²SCAN+rVV10 single point with band energies, 2 runs (2 atoms, 5×5×5 k-mesh): 2 s (bands at 47 k-points) and 2 s (bands at 2 k-points) on 4 vCPUs (Intel Xeon).", "Together these used 68 vCPU-seconds."]}}